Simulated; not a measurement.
{"formula": "Cu2Ga2Al", "space_group": "Pmmn", "property": "electric field gradients and quadrupole couplings", "method": {"name": "r²SCAN", "program": "dft", "known_error": "In our tests on 74 crystals, 83 quadrupole couplings of various elements lay typically 10% from the measured ones, and within 25% four times in five, though small ones can be far off."}, "notes": ["The gradients are for atoms at rest. Vzz is the tensor's principal value of largest size. A coupling is the size of eQVzz/h, for the isotope's tabulated quadrupole moment Q (Stone, IAEA, INDC(NDS)-0833, 2021). A site's number counts its element's sites in the structure's order."], "caution": "Some of these results are doubtful; see the notes after them.", "values": {"sites": {"Cu1": {"Vzz_1e21_V_per_m2": -0.24, "asymmetry": 0.81, "Vzz_axis": "along c (towards a neighbouring Cu)", "isotope": "63Cu", "quadrupole_coupling_size_MHz": 1.25, "highest_NQR_line_MHz": 0.691}, "Cu2": {"Vzz_1e21_V_per_m2": 1.28, "asymmetry": 0.04, "Vzz_axis": "along c", "isotope": "63Cu", "quadrupole_coupling_size_MHz": 6.81, "highest_NQR_line_MHz": 3.41}, "Ga1": {"Vzz_1e21_V_per_m2": -2.05, "asymmetry": 0.54, "isotope": "69Ga", "quadrupole_coupling_size_MHz": 8.46, "highest_NQR_line_MHz": 4.43}, "Ga2": {"Vzz_1e21_V_per_m2": -4.39, "asymmetry": 0.91, "isotope": "69Ga", "quadrupole_coupling_size_MHz": 18.2, "highest_NQR_line_MHz": 10.2}, "Al": {"Vzz_1e21_V_per_m2": 1.72, "asymmetry": 0.51, "isotope": "27Al", "quadrupole_coupling_size_MHz": 6.1, "highest_NQR_line_MHz": 1.75}}}, "structure": {"origin_choice": 2, "cell": {"a": 4.133, "b": 4.168, "c": 8.501}, "sites": [["Cu", "2a", 0.25, 0.25, 0.0038], ["Cu", "2a", 0.25, 0.25, 0.3359], ["Ga", "2b", 0.25, 0.75, 0.4978], ["Ga", "2b", 0.25, 0.75, 0.8223], ["Al", "2b", 0.25, 0.75, 0.1778]], "relaxed_in": "r²SCAN", "starting_structure": "a calculated one from the Alexandria database"}, "ground_state": {"method": "r²SCAN", "program": "dft", "energy_above_hull_meV_per_atom": 35, "magnetic_order": "none"}, "notes_on_the_results": {"notes": ["At Cu1, a coarser mesh of k-points changes the gradient by 9%.", "At Cu2, a coarser mesh of k-points changes the gradient by 6%.", "By Löwdin's projections, Cu1's d orbitals hold 9.70 electrons, and dxy + dx²−y² − (dxz + dyz)/2 − dz² is +0.01, with z along the axis of Vzz; Cu2's d orbitals hold 9.67 electrons, and dxy + dx²−y² − (dxz + dyz)/2 − dz² is 0.00, with z along the axis of Vzz. These counts move charge from anions to cations, so they compare only between sites with like neighbours, and to about 0.03 electron. A positive imbalance makes Vzz more positive, but uneven p orbitals, which aren't counted, often outweigh it.", "At Ga1, Ga2 and Al, a coarser mesh of k-points may change the gradient by up to a quarter, or by 0.04 × 10²¹ V/m² where it is small.", "Where the asymmetry is near 1, Vzz's sign and axis say little.", "The remaining notes are on the crystal's structure and ground state.", "The crystal's relaxation began in space group P2_1/m with 10 atoms in the primitive cell, and ended within 0.03 Å of the higher symmetry of space group Pmmn."]}, "run_times": {"this_property": ["r²SCAN single point with electric field gradients, 2 runs (10 atoms): 19 s (1,210 k-points) and 31 s (2,600 k-points) on 16 vCPUs (AMD EPYC).", "r²SCAN single point (10 atoms, 576 k-points): 15 s on 16 vCPUs (AMD EPYC).", "Together these used 17 vCPU-minutes."]}}